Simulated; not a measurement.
{"formula": "ZrSnF6", "space_group": "Cmme", "property": "infrared spectrum", "method": {"name": "r²SCAN+rVV10, from the harmonic vibrations at Γ and the Born charges, with the response to a field in r²SCAN", "program": "dft", "known_error": "In our tests of r²SCAN on 200 measured infrared and Raman lines of 41 crystals, half of the frequencies were within 1.6% and nine in ten within 7%, soft ones worst, but no intensity was compared with a measurement."}, "notes": ["By symmetry, the optical modes are 6Ag + 5B1g + 6B2g + 7B3g, seen in Raman spectra alone; 6B1u + 6B2u + 5B3u, seen in infrared spectra alone; and 4Au, seen in neither.", "Only a few kinds of bond are examined in naming a mode's motion, so it may also stretch others.", "The lines are at their harmonic, transverse frequencies, and a negative one is imaginary. Stability away from Γ wasn't calculated. Intensities are areas, averaged over directions and for a mole of the formula as it's written. A relative one has the largest as 100, and is null where symmetry forbids the line. Brackets give the direction of the field that is absorbed. Only the main shares of the kinetic energy are given.", "The values leave out spin–orbit coupling.", "The remaining notes are on the crystal's structure and ground state.", "The gap of a halide in r²SCAN+rVV10 is typically 25 to 35% too narrow, by our tests."], "caution": "The crystal's structure or ground state is in some doubt; see the notes after the results.", "values": {"infrared_active_lines": 17, "strongest_line_cm-1": null, "as_calculated_for_the_unstable_structure": {"strongest_line_cm-1": 407, "its_intensity_km_per_mol": 977, "total_intensity_km_per_mol": 3920, "highest_polar_longitudinal_frequency_cm-1": 600, "lines": [{"frequency_cm-1": -51, "symmetry": "B1g", "relative_intensity": null, "raman_active": true, "kinetic_energy": "F 100%"}, {"frequency_cm-1": -47, "symmetry": "B3g", "relative_intensity": null, "raman_active": true, "kinetic_energy": "F 100%"}, {"frequency_cm-1": 80, "symmetry": "B3g", "relative_intensity": null, "raman_active": true, "kinetic_energy": "Sn 96%"}, {"frequency_cm-1": 95, "symmetry": "B3u (∥ a)", "relative_intensity": 14, "raman_active": false, "kinetic_energy": "Sn 54%, F 34%"}, {"frequency_cm-1": 95, "symmetry": "Ag", "relative_intensity": null, "raman_active": true, "kinetic_energy": "Sn 90%"}, {"frequency_cm-1": 108, "symmetry": "B2g", "relative_intensity": null, "raman_active": true, "kinetic_energy": "Sn 75%, Zr 19%"}, {"frequency_cm-1": 117, "symmetry": "B2u (∥ b)", "relative_intensity": 43, "raman_active": false, "kinetic_energy": "Sn 56%, F 42%"}, {"frequency_cm-1": 122, "symmetry": "B1u (∥ c)", "relative_intensity": 12, "raman_active": false, "kinetic_energy": "F 56%, Sn 38%"}, {"frequency_cm-1": 129, "symmetry": "B3u (∥ a)", "relative_intensity": 0, "raman_active": false, "kinetic_energy": "F 81%"}, {"frequency_cm-1": 149, "symmetry": "Ag", "relative_intensity": null, "raman_active": true, "kinetic_energy": "F 91%"}, {"frequency_cm-1": 167, "symmetry": "B1u (∥ c)", "relative_intensity": 11, "raman_active": false, "kinetic_energy": "F 85%"}, {"frequency_cm-1": 168, "symmetry": "B2g", "relative_intensity": null, "raman_active": true, "kinetic_energy": "F 86%"}, {"frequency_cm-1": 169, "symmetry": "B1g", "relative_intensity": null, "raman_active": true, "kinetic_energy": "Zr 73%, F 27%"}, {"frequency_cm-1": 172, "symmetry": "B2u (∥ b)", "relative_intensity": 0, "raman_active": false, "kinetic_energy": "F 99%"}, {"frequency_cm-1": 172, "symmetry": "Au", "relative_intensity": null, "raman_active": false, "kinetic_energy": "F 100%"}, {"frequency_cm-1": 188, "symmetry": "B1g", "relative_intensity": null, "raman_active": true, "kinetic_energy": "F 97%"}, {"frequency_cm-1": 192, "symmetry": "B1u (∥ c)", "relative_intensity": 4, "raman_active": false, "kinetic_energy": "F 86%"}, {"frequency_cm-1": 196, "symmetry": "B3u (∥ a)", "relative_intensity": 58, "raman_active": false, "kinetic_energy": "F 57%, Zr 42%"}, {"frequency_cm-1": 198, "symmetry": "B2g", "relative_intensity": null, "raman_active": true, "kinetic_energy": "F 93%"}, {"frequency_cm-1": 206, "symmetry": "B2u (∥ b)", "relative_intensity": 3, "raman_active": false, "kinetic_energy": "F 89%"}, {"frequency_cm-1": 224, "symmetry": "B3g", "relative_intensity": null, "raman_active": true, "kinetic_energy": "F 96%"}, {"frequency_cm-1": 225, "symmetry": "Au", "relative_intensity": null, "raman_active": false, "kinetic_energy": "F 100%"}, {"frequency_cm-1": 236, "symmetry": "B2g", "relative_intensity": null, "raman_active": true, "kinetic_energy": "F 51%, Zr 30%, Sn 19%"}, {"frequency_cm-1": 245, "symmetry": "B3g", "relative_intensity": null, "raman_active": true, "kinetic_energy": "F 75%, Zr 24%"}, {"frequency_cm-1": 260, "symmetry": "Ag", "relative_intensity": null, "raman_active": true, "kinetic_energy": "F 100%"}, {"frequency_cm-1": 295, "symmetry": "Ag", "relative_intensity": null, "raman_active": true, "kinetic_energy": "F 100%"}, {"frequency_cm-1": 314, "symmetry": "B2u (∥ b)", "relative_intensity": 2, "raman_active": false, "kinetic_energy": "F 97%"}, {"frequency_cm-1": 316, "symmetry": "B1u (∥ c)", "relative_intensity": 7, "raman_active": false, "kinetic_energy": "F 70%, Zr 28%"}, {"frequency_cm-1": 323, "symmetry": "B3g", "relative_intensity": null, "raman_active": true, "kinetic_energy": "Zr 50%, F 48%"}, {"frequency_cm-1": 325, "symmetry": "Au", "relative_intensity": null, "raman_active": false, "kinetic_energy": "F 100%", "motion": "stretches Zr–F"}, {"frequency_cm-1": 342, "symmetry": "B1g", "relative_intensity": null, "raman_active": true, "kinetic_energy": "F 87%", "motion": "stretches Zr–F"}, {"frequency_cm-1": 344, "symmetry": "B2u (∥ b)", "relative_intensity": 8, "raman_active": false, "kinetic_energy": "F 65%, Zr 31%"}, {"frequency_cm-1": 363, "symmetry": "B1u (∥ c)", "relative_intensity": 28, "raman_active": false, "kinetic_energy": "F 77%, Zr 21%"}, {"frequency_cm-1": 375, "symmetry": "B2g", "relative_intensity": null, "raman_active": true, "kinetic_energy": "F 84%", "motion": "stretches Zr–F"}, {"frequency_cm-1": 380, "symmetry": "B3u (∥ a)", "relative_intensity": 32, "raman_active": false, "kinetic_energy": "F 94%", "motion": "stretches Zr–F"}, {"frequency_cm-1": 391, "symmetry": "B3g", "relative_intensity": null, "raman_active": true, "kinetic_energy": "F 88%", "motion": "stretches Zr–F"}, {"frequency_cm-1": 403, "symmetry": "B1g", "relative_intensity": null, "raman_active": true, "kinetic_energy": "F 90%", "motion": "stretches Zr–F"}, {"frequency_cm-1": 407, "symmetry": "B2u (∥ b)", "relative_intensity": 100, "raman_active": false, "kinetic_energy": "F 72%, Zr 27%", "motion": "stretches Zr–F"}, {"frequency_cm-1": 409, "symmetry": "B2g", "relative_intensity": null, "raman_active": true, "kinetic_energy": "F 81%, Zr 19%", "motion": "stretches Zr–F"}, {"frequency_cm-1": 413, "symmetry": "B3u (∥ a)", "relative_intensity": 17, "raman_active": false, "kinetic_energy": "F 98%", "motion": "stretches Zr–F"}, {"frequency_cm-1": 446, "symmetry": "B1u (∥ c)", "relative_intensity": 62, "raman_active": false, "kinetic_energy": "F 91%", "motion": "stretches Zr–F"}, {"frequency_cm-1": 450, "symmetry": "Ag", "relative_intensity": null, "raman_active": true, "kinetic_energy": "F 100%", "motion": "stretches Zr–F"}, {"frequency_cm-1": 451, "symmetry": "B3g", "relative_intensity": null, "raman_active": true, "kinetic_energy": "F 92%", "motion": "stretches Zr–F"}, {"frequency_cm-1": 554, "symmetry": "Ag", "relative_intensity": null, "raman_active": true, "kinetic_energy": "F 100%", "motion": "stretches Zr–F"}, {"frequency_cm-1": 559, "symmetry": "Au", "relative_intensity": null, "raman_active": false, "kinetic_energy": "F 100%", "motion": "stretches Zr–F"}]}}, "structure": {"cell": {"a": 7.385, "b": 11.405, "c": 5.23}, "sites": [["Zr", "4a", 0.25, 0, 0], ["Sn", "4g", 0, 0.25, 0.4847], ["F", "8m", 0, 0.0626, 0.8222], ["F", "16o", 0.1813, 0.1319, 0.2494]], "relaxed_in": "r²SCAN+rVV10", "starting_structure": "a guess, made by putting other elements into another crystal's structure, and relaxing or resizing it with learned potentials"}, "ground_state": {"method": "r²SCAN+rVV10", "program": "dft", "energy_above_hull_meV_per_atom": 7, "magnetic_order": "none"}, "notes_on_the_results": {"notes": ["No line or strength counts as a value, since the structure is unstable.", "The Born charges, as means over directions and each element's atoms, are 5.21 for Zr, 3.48 for Sn and −1.45 for F. A line's dipole needn't follow from the mean Born charges, since their principal values run from −3.00 to −0.54 for F.", "An imaginary frequency means that in r²SCAN+rVV10 the crystal would distort along that vibration. Moving the atoms along the vibration at 51i cm⁻¹ would lower the space group to P2/c.", "The remaining notes are on the crystal's structure and ground state.", "The crystal lies 7 meV per atom above another structure of this formula, a measured one (COD 1567866) in space group P2/c."]}, "run_times": {"this_property": ["r²SCAN+rVV10 finite-difference Γ-point phonons with their ground state (16 atoms, 54 k-points): 85 s on 16 vCPUs (Intel Xeon).", "r²SCAN DFPT permittivity and Born charges with their ground state (16 atoms, 54 k-points, further k-points of its own for the field's response): 28 s on 16 vCPUs (Intel Xeon).", "Together these used 30 vCPU-minutes."]}}